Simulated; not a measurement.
{"formula": "GeTa3S6", "space_group": "P6_3/mcm", "property": "band gap", "method": {"name": "HSE06, without phonons or spin–orbit coupling, but for the values that name the coupling", "program": "dft", "known_error": "In our tests HSE06 closed several narrow gaps, of up to 0.3 eV, and an optical one of 0.75 eV. A zero can also be false where the real crystal has a lower symmetry."}, "notes": ["The calculation keeps the crystal's symmetry, so it could miss a gap that needs orbitals or charges to order, or atoms to pair."], "structure": {"cell": {"a": 5.776, "c": 13.642}, "sites": [["Ge", "2b", 0, 0, 0], ["Ta", "2a", 0, 0, 0.25], ["Ta", "4c", "1/3", "2/3", 0.25], ["S", "12k", 0.3345, 0, 0.1358]], "relaxed_in": "r²SCAN", "starting_structure": "a guess, made by putting other elements into another crystal's structure, and relaxing or resizing it with learned potentials"}, "values": {"band_gap_eV": 0.0, "band_gap_with_spin_orbit_eV": 0.0}, "ground_state": {"method": "r²SCAN", "program": "dft", "energy_above_hull_meV_per_atom": 0, "band_gap_eV": 0.0, "band_gap_with_spin_orbit_eV": 0.0, "magnetic_order": "none"}, "notes_on_the_results": {"notes": ["When HSE06 is made self-consistent with spin–orbit coupling, there is still no gap."]}, "run_times": {"this_property": ["HSE06 single point with band energies (20 atoms, 50 k-points, bands at 6 k-points): 43 s on 16 vCPUs (AMD EPYC).", "HSE06 single point (20 atoms, 50 k-points): 24 s on 16 vCPUs (AMD EPYC).", "r²SCAN+SOC single point with band energies (20 atoms, 108 k-points, with a search for the band edges over many further k-points): 20 s on 16 vCPUs (AMD EPYC).", "HSE06+SOC single point with band energies (20 atoms, 50 k-points, bands at 1 k-point): 5.7 min on 16 vCPUs (AMD EPYC).", "Together these used 1.9 vCPU-hours."]}}